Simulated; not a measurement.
{"formula": "LuSeBr", "space_group": "Pmmn", "property": "relaxed structure and formation energy", "method": {"name": "r²SCAN+rVV10", "program": "dft", "known_error": "On layered crystals in our tests, it missed measured formation enthalpies by 0.08 eV per atom and volumes by 1.9% on average. Its competing phases and elements may have used any of our builds. Put on one zero, their energies agreed within 0.13 meV per atom in nine of ten, but about one magnetic run in fifty ended in another state."}, "notes": ["The hull is built from a list of measured and predicted phases of these elements, in the same method. Most of those were relaxed by a learned potential and then loosely by DFT, which in a few left the potential's cell as it was.", "The formation energy is relative to hcp Lu (ferromagnetic in r²SCAN+rVV10, unlike the real metal; the moments lower that metal by about 25 meV per Lu atom), trigonal Se and solid Br₂.", "Our list of phases has no other structure of this formula, so none was compared.", "The gap in r²SCAN+rVV10 is typically 20 to 30% too narrow, by our tests."], "structure": {"origin_choice": 2, "cell": {"a": 3.986, "b": 5.524, "c": 7.901}, "sites": [["Lu", "2a", 0.25, 0.25, 0.1399], ["Se", "2b", 0.25, 0.75, 0.109], ["Br", "2b", 0.25, 0.75, 0.6207]], "relaxed_in": "r²SCAN+rVV10", "before_relaxation": {"source": "a calculated one from the Alexandria database", "space_group": "Pmmn", "origin_choice": 2, "cell": {"a": 4.018, "b": 5.562, "c": 8.958}, "sites": [["Lu", "2a", 0.25, 0.25, 0.1261], ["Se", "2b", 0.25, 0.75, 0.0944], ["Br", "2b", 0.25, 0.75, 0.661]]}}, "values": {"formation_energy_eV_per_atom": -2.083, "energy_above_hull_meV_per_atom": 0, "cohesive_energy_eV_per_atom": 5.01, "band_gap_eV": 2.57, "gap_is_direct": true, "least_direct_gap_eV": 2.57, "density_g_per_cm3": 6.37, "volume_Å3_per_atom": 28.99, "magnetic_order": "none", "dimensions_of_bonding": 2, "is_polar": false, "nearest_neighbours_Å": {"Lu–Br": 2.75, "Lu–Se": 2.77}, "neighbours": {"Lu": "2 Br at 2.75 Å and 4 Se (2 at 2.77 and 2 at 2.80 Å) [LuBr₂Se₄ octahedron, angles 86 to 93°]", "Se": "4 Lu (2 at 2.77 and 2 at 2.80 Å)", "Br": "2 Lu at 2.75 Å (93° apart)"}, "shortest_distances_of_other_pairs_Å": {"Lu–Lu": 3.99}, "lowest_mixture_of_other_formulas": [{"formula": "Lu2Se3", "space_group": "Fddd", "share_of_atoms": 0.556, "formation_energy_eV_per_atom": -2.095, "structure_is_from": "the Materials Project"}, {"formula": "LuBr3", "space_group": "C2/m", "share_of_atoms": 0.444, "formation_energy_eV_per_atom": -2.062, "structure_is_by_analogy": true}], "energy_above_that_mixture_meV_per_atom": -2}, "notes_on_the_results": {"notes": ["DFT reaches this structure both by itself and after a learned potential has taken the relaxation's first steps. No distortion of lower symmetry was looked for, except any that an order of spins or orbitals brings, so the crystal may be unstable against one.", "Through its 4 Se and 2 Br, Lu shares edges with 6 Lu, and corners with 2 Lu (Lu–Se–Lu 170°).", "The strongest bonds, judged by their lengths, form layers, and the shortest contact between those is Br–Br at 3.90 Å.", "No moments survive from a start with parallel spins.", "The band gap is direct, at Γ."]}, "run_times": {"relaxation_and_ground_state": ["The learned potential PET-MAD, first guess at the structure, which DFT may not use (6 atoms): 11 s on 4 vCPUs (Intel Xeon).", "r²SCAN+rVV10 single point, 2 runs (6 atoms, 48 k-points, spin-polarised): 9 to 16 s each on 4 vCPUs (Intel Xeon).", "r²SCAN+rVV10 relaxation, 3 runs (6 atoms): from 8 s (36 k-points, 5 steps) to 14 s (48 k-points, 7 steps) on 4 vCPUs (Intel Xeon), summing to 33 s.", "r²SCAN+rVV10 relaxation (6 atoms, 210 k-points, 2 steps): 5 s on 16 vCPUs (AMD EPYC).", "r²SCAN+rVV10 single point with band energies, 3 runs (6 atoms, 48 k-points): from 5 s (bands at 7 k-points) to 12 s (bands at 87 k-points) on 4 vCPUs, summing to 23 s.", "Together these used 7.5 vCPU-minutes."]}}